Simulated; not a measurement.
{"formula": "Y5ZrIr6", "space_group": "Cmmm", "property": "plasma frequency and Fermi velocity", "method": {"name": "r²SCAN", "program": "The DFT code and BoltzTraP2 26.3.1", "known_error": "In our tests on 28 metals, its plasma frequencies missed the measured ones by 13% in the median and were mostly too high, most of all in the magnets Fe and FeSn, at 1.7 and 2.6 times the measured."}, "notes": ["BoltzTraP2 interpolated the bands from 15334 irreducible k-points. The sums over the Fermi surface are at 300 K, without spin–orbit coupling. The plasma frequency is Drude's, unscreened. All electrons are taken to have one mean free path λ, which isn't calculated. Correlations that make electrons heavier are left out."], "values": {"plasma_frequency_eV": 4.39, "rms_fermi_velocity_1e5_m_per_s": 6.1, "resistivity_times_mean_free_path_1e-16_ohm_m2": 17.6, "lowest_plasma_frequency_eV": 3.15, "highest_plasma_frequency_eV": 6.14, "resistivity_times_mean_free_path_along_best_axis_1e-16_ohm_m2": 10.5, "resistivity_times_mean_free_path_along_worst_axis_1e-16_ohm_m2": 27.4}, "structure": {"cell": {"a": 4.721, "b": 14.188, "c": 7.016}, "sites": [["Y", "2a", 0, 0, 0], ["Y", "4i", 0, 0.3338, 0], ["Y", "4j", 0, 0.332, 0.5], ["Zr", "2d", 0, 0, 0.5], ["Ir", "4l", 0, 0.5, 0.2672], ["Ir", "8n", 0, 0.1607, 0.2564]], "relaxed_in": "r²SCAN", "starting_structure": "a calculated one from the Alexandria database"}, "ground_state": {"method": "r²SCAN", "program": "dft", "energy_above_hull_meV_per_atom": 25, "magnetic_order": "none"}, "notes_on_the_results": {"notes": ["The plasma frequency is 6.14 eV along c, 3.21 along a and 3.15 along b, with a root mean square of 4.39. On their own k-mesh, these sums have 0.39 states per eV and atom at the Fermi level.", "The resistivity times λ is 10.5 × 10⁻¹⁶ Ω m² along c, 26.4 along a and 27.4 along b, with a harmonic mean of 17.6."]}, "run_times": {"this_property": ["r²SCAN single point with band energies, 38 runs (12 atoms, 192 k-points): from 13 s (bands at 70 k-points) to 67 s (bands at 958 k-points) on 16 vCPUs, summing to 22 min.", "BoltzTraP2, band interpolation and Boltzmann transport, 5 runs (12 atoms): from 10 s (9 bands, 70 irreducible k-points) to 57 s (10 bands, 2,620 irreducible k-points) on 4 vCPUs (AMD EPYC), summing to 1.9 min.", "BoltzTraP2, band interpolation and Boltzmann transport, 2 runs (12 atoms, 10 bands): 3.4 min (7,222 irreducible k-points) and 31 min (15,334 irreducible k-points) on 32 vCPUs.", "Together these used 24 vCPU-hours."]}}